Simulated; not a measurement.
{"formula": "YCu10Zn2", "space_group": "Fmmm", "property": "orbital make-up of the electronic states", "method": {"name": "r²SCAN, with Löwdin's projections of the states", "program": "our DFT code", "known_error": "In our tests on 61 crystals, our DFT code and VASP agreed within 0.05 eV on a centre and 1 point on a share nine times in ten, but another choice of orbitals often changes a share by 10 to 60% of itself, and typically moves a centre by 0.1 eV, or by 0.3 for an early metal's d and 0.7 for a metal's p."}, "notes": ["Our DFT code projects the states on free atoms' orbitals, made orthogonal by Löwdin's method, and our own script averages over energy, so counts and shares are approximate.", "A shell's centre is the mean energy of the middle 80% of its filled states, over all its element's atoms, and its marks are the means around their 10% and 90% points. Its count includes its share of the bonds, so a formally empty shell has one too.", "In our tests against measurement (in arXiv:1505.05245 and arXiv:2007.11150), r²SCAN put the d states of Zn and Cd 1.6 to 3.2 eV too high.", "Energies are from the Fermi level, and states are counted down to −12 eV, or −17 for Y 4d and Zn 3d. A shell may have gaps between its marks, so its centre is a mean and needn't be a level. Weight in a distant band can pull a mark far out, and the centre too.", "Densities of states are of both spins, and are converged to about 5%, except beside narrow peaks and in dips. Those at the Fermi level are averaged over about 0.1 eV, so beside a steep edge they take in its tail.", "The d shell of Y is wide enough to take in part of the neighbours' states, so its weight in the filled states and at the Fermi level can be too high."], "caution": "Some of these results are doubtful; see the notes after them.", "values": {"filled_shells": {"Y 4d": {"electrons_per_atom": 2.3, "centre_eV": -2.83, "lower_mark_eV": -6.2, "upper_mark_eV": -0.3}, "Cu 3d": {"electrons_per_atom": 9.8, "centre_eV": -3.12, "lower_mark_eV": -4.4, "upper_mark_eV": -2.0}, "Zn 3d": {"electrons_per_atom": 10.0, "centre_eV": -7.75, "lower_mark_eV": -8.3, "upper_mark_eV": -7.1}}, "states_at_the_fermi_level_per_eV_per_atom": 0.35, "mean_states_per_eV_per_atom_in_ranges_from_the_fermi_level": {"−1.5 to 0 eV": 0.37, "−0.3 to 0 eV": 0.34, "0 to 0.3 eV": 0.34, "0 to 1.5 eV": 0.38}, "shares_at_the_fermi_level_percent": {"Cu 3d": 21, "Y 4d": 17, "the rest": 61}, "states_at_the_fermi_level_per_eV_per_atom_of_its_element": {"Y 4d": 0.79, "Cu 3d": 0.099, "Zn 3d": 0.011}}, "structure": {"cell": {"a": 4.813, "b": 11.83, "c": 12.077}, "sites": [["Y", "4a", 0, 0, 0], ["Cu", "8e", 0.25, 0.25, 0], ["Cu", "16m", 0, 0.1121, 0.3898], ["Cu", "16m", 0, 0.1807, 0.1756], ["Zn", "8d", 0.25, 0, 0.25]], "relaxed_in": "r²SCAN", "starting_structure": "a calculated one from the Alexandria database"}, "ground_state": {"method": "r²SCAN", "program": "our DFT code", "energy_above_hull_meV_per_atom": 31, "magnetic_order": "none"}, "notes_on_the_results": {"notes": ["Within 1.5 eV of the Fermi level the density of states, per eV and atom and averaged over about 0.1 eV, is highest (0.46) at +0.65 eV. Within 1.5 eV of the Fermi level it is lowest (0.27) at the upper end of that range.", "The rest of the states lies in shells that aren't named, such as most elements' outer s, or in no orbital, as between the atoms. At the Fermi level it is so large that the named shells are a poor description. Most metals' empty p shells aren't projected on, so their neighbours' counts and shares take in part of that weight."]}, "run_times": {"this_property": ["Our DFT code, r²SCAN single point with density of states (13 atoms, 9×9×9 k-mesh, 16×16×16 k-mesh for the density of states): 57 s on 16 vCPUs (AMD EPYC)."]}}